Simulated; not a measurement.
{"molecule": "MoFCl", "what": "How chlorofluoromolybdenum ionises, takes up an electron and breaks into ions, in the gas", "formula": "ClFMo", "about": "Each species is calculated as one molecule in vacuum, in its lowest form found. Molecules are chosen to fill series, and some have never been made.", "series": ["The ions of MFCl, in the gas", "The ions of MoClX, in the gas", "The ions of MoFX, in the gas", "The ions of MoOₙFCl, in the gas", "The ions of MoFₙCl, in the gas", "The ions of MoF₂₋ₙClₙ, in the gas", "The ions of MoFClₙ, in the gas", "Ions by the loss of F from MFCl, in the gas", "Ions by the loss of X from MoClX, in the gas", "Ions by the loss of F from MoFX, in the gas", "Ions by the loss of F from MoOₙFCl, in the gas", "Ions by the loss of F from MoFₙCl, in the gas", "Ions by the loss of F from MoFClₙ, in the gas", "Ions by the loss of Cl from MFCl, in the gas", "Ions by the loss of Cl from MoClX, in the gas", "Ions by the loss of X from MoFX, in the gas", "Ions by the loss of Cl from MoOₙFCl, in the gas", "Ions by the loss of Cl from MoFₙCl, in the gas", "Ions by the loss of Cl from MoFClₙ, in the gas"], "method": {"program": "PySCF 2.15.1, with density fitting. Our own code converges most of its orbitals, by direct minimisation, moves the atoms, and does some of its sums in a faster order.", "structures": "Relaxed in ωB97X-D3(BJ) and def2-TZVP (def2-SVP on C and H past 12 atoms), with core potentials beyond Kr, and with diffuse s and p functions for an anion. Differences of its forces gave the harmonic vibrations. Hirshfeld's charges and spins rest on spherical, spin-restricted Hartree–Fock atoms in their ground configurations, with fractional fillings.", "search": "A neutral's shapes, conformers and spins were searched with the learned potential OrbMol-v2, and then with DFT. Each ion was relaxed in its likely spins, first in def2-SVP, from the neutral's structure, from forms that the potential proposed and, with up to 8 atoms, from stretched and bent ones. It's the lowest form that any start reached, even if its bonds changed. Other isomers weren't searched for, and may lie lower.", "energies": "Differences of single points on those structures, with all electrons and scalar relativity (X2C), in x2c-TZVPPall with diffuse s, p and d functions (on H, x2c-TZVPall with a diffuse s). Each electronic state is the lowest found in ωB97X-D3(BJ), and the other methods start from it. Open shells are unrestricted, and so is a singlet where that was found to lower it. The main method is ωB97M-V, whose VV10 term is added after convergence, and B2GP-PLYP is a double hybrid. Each species has the spin that is lowest in ωB97M-V, unless all three other functionals put another lower. PBE0, and r²SCAN more so, tend to spread a hole or an extra electron too widely, which makes such ions too stable. An anion counts only if it holds its electron, in ωB97M-V and at its own structure, since the energy of one that doesn't depends on the basis.", "CCSD(T)": "On BHandHLYP's determinant of the same state, in x2c-QZVPPall with diffuse s to f functions (on H, x2c-TZVPPall with diffuse s and p). The empty orbitals are cut to the natural ones with fillings over about 10⁻⁴, and MP2 adds the rest. The valence is correlated, with the outer core of groups 1 to 12 and the filled d shell of groups 13 and 14. It isn't extrapolated to a complete basis.", "shared_terms": "Every method's value includes the same spin–orbit shift, from two-component X2C with Boettger's screening, in a split-valence basis, with 30% exact and 70% non-collinear Slater exchange, whose spin part is scaled where a transition metal's spin would otherwise change. In tests that scaling itself lowered a state by up to 0.14 eV (2% of an ionisation energy), and which states had it isn't recorded. The shift can also miss much of a degenerate level's lowering, which matters most in small radicals of heavy metals. Adiabatic values and thresholds are for 0 K, with the same unscaled zero-point energies. Vertical ones have none. An affinity is positive where the anion lies below the neutral.", "neutrals_whose_search_was_refined_in_PBE0-D3(BJ)_in_dft": ["MoCl", "MoF"]}, "checks_against_measurements": ["On 24 measured vertical ionisation energies of transition metals' compounds (d⁰ and d¹⁰ halides and oxides, metallocenes and two carbonyls), ωB97M-V is off by a mean of 0.22 eV (2.3%), which passes the limit of 5% that was set beforehand, as do its trends. It had no case like this one, so this counts as unchecked.", "On 23 measured adiabatic ionisation energies of transition metals' compounds (small oxides, carbonyls, Cp compounds and three monofluorides), ωB97M-V is off by a mean of 0.22 eV (2.9%), which passes the limit of 5% that was set beforehand, as do its trends. It had no case like this one, so this counts as unchecked.", "On 36 measured adiabatic electron affinities of transition metals' compounds (mostly oxides and carbonyls, with only two halides), ωB97M-V is off by a mean of 0.20 eV (9.8%), which passes the limit of 12% that was set beforehand, as do its trends. It had no case like this one, so this counts as unchecked.", "On 14 measured vertical detachment energies (two thirds of them of metal halides' closed-shell anions), ωB97M-V is off by a mean of 0.13 eV (2.7%), but that is too few to judge. It gave no value for 1 more. Its mean signed error is -2.0%, and its largest is 0.22 eV. Its differences between related molecules are 17% off, and 5 of the 5 that are clearly not zero have the right sign. The other methods' mean errors are PBE0-D3(BJ) 11.1% on 14, r²SCAN-D4 15.0% on 14, B2GP-PLYP-D3(BJ) 5.4% on 14, CCSD(T) 1.2% on 14.", "On 16 measured thresholds of dissociative ionisation (of halomethanes, three hydrides and three carbonyls), ωB97M-V is off by a mean of 0.25 eV (2.1%), which passes the limit of 3% that was set beforehand, as do its trends. It had no case like this one, so this counts as unchecked.", "Vertical affinities and the other thresholds have no check of their own."], "check_of_the_search": "120 of these molecules, of up to 25 atoms, were drawn at random and calculated again from other starts, with twice the search. Of 63 main-group ones, 59 kept their ionisation energies and adiabatic affinity within 0.05 eV (about 0.5% of an ionisation energy), and in 1 a value changed by over 0.2 eV or only one search found the ion. Of 57 with a transition metal, 54 kept their ionisation energies and adiabatic affinity within 0.05 eV (about 0.5% of an ionisation energy), and in none a value changed by over 0.2 eV or only one search found the ion.", "check_in_a_second_code": "Psi4 1.11 repeated ωB97M-V's single points for 56 small molecules drawn at random, from its own first guess and with no search for the electronic state. Of 99 adiabatic ionisation energies and affinities, 88 agree within 0.02 eV (about 0.2% of an ionisation energy, or 1% of an affinity), and 9 differ by over 0.1 eV. In 8 of those Psi4's total energies are the higher, as they would be if it stopped in a higher state. The median difference is 0.3 meV. ", "doubts": ["Some of these results are doubtful; see the notes after them."], "ionisation": {"vertical_ionisation_energy": {"eV": {"ωB97M-V": 8.89, "PBE0-D3(BJ)": 8.97, "r²SCAN-D4": 8.83, "B2GP-PLYP-D3(BJ)": 8.93, "CCSD(T)": 9.02}, "agreement": "They agree on its sign, and span 0.19 eV (2% of ωB97M-V's).", "of_which_eV": {"spin–orbit": -0.02}}, "adiabatic_ionisation_energy": {"eV": {"ωB97M-V": 8.75, "PBE0-D3(BJ)": 8.74, "r²SCAN-D4": 8.64, "B2GP-PLYP-D3(BJ)": 8.67, "CCSD(T)": 8.71}, "agreement": "They agree on its sign, and span 0.11 eV (1% of ωB97M-V's).", "of_which_eV": {"zero-point": 0.01, "spin–orbit": -0.01}}, "the_ion's_relaxation_from_the_neutral's_structure_in_ωB97M-V_eV": -0.17, "the_orbital_that_is_emptied_in_ωB97M-V": {"percent_on": {"Mo 4d": 48, "Mo 5s": 36, "Cl 3p": 6, "F 2p": 5, "beyond the free atoms' filled and partly filled shells": 6}, "rms_radius_Å": 1.6, "without_that_electron_it_is_a": "quartet"}}, "attachment": {"vertical_electron_affinity": {"eV": {"ωB97M-V": 1.11, "PBE0-D3(BJ)": 1.2, "r²SCAN-D4": 1.19, "B2GP-PLYP-D3(BJ)": 1.12, "CCSD(T)": 1.21}, "agreement": "They agree on its sign, and span 0.10 eV (9% of ωB97M-V's).", "of_which_eV": {"spin–orbit": 0.0}}, "adiabatic_electron_affinity": {"eV": {"ωB97M-V": 1.84, "PBE0-D3(BJ)": 1.91, "r²SCAN-D4": 1.87, "B2GP-PLYP-D3(BJ)": 1.89, "CCSD(T)": 1.97}, "agreement": "They agree on its sign, and span 0.13 eV (7% of ωB97M-V's).", "of_which_eV": {"zero-point": 0.02, "spin–orbit": 0.0}}, "anion's_vertical_detachment_energy": {"eV": {"ωB97M-V": 2.33, "PBE0-D3(BJ)": 2.45, "r²SCAN-D4": 2.4, "B2GP-PLYP-D3(BJ)": 2.37, "CCSD(T)": 2.41}, "agreement": "They agree on its sign, and span 0.12 eV (5% of ωB97M-V's).", "of_which_eV": {"spin–orbit": -0.05}}, "the_ion's_relaxation_from_the_neutral's_structure_in_ωB97M-V_eV": -0.72, "the_extra_electron's_orbital_in_the_relaxed_anion_in_ωB97M-V": {"percent_on": {"Mo 4d": 80, "Cl 3p": 10, "F 2p": 8}, "rms_radius_Å": 1.4, "without_that_electron_it_is_a": "quintet"}}, "breaking": {"a_threshold_is": "The least energy that an electron has to bring, for two parts at rest in their lowest forms. An ion can appear later than that, since no barrier or rate of breaking is calculated, and attachment happens only at the molecule's resonances, which aren't calculated either. A negative threshold means that the step gives out energy. To break a bond into neutrals or an ion pair, an electron usually has to excite the molecule first, which can take several eV more than the energy given. Only the breaks that are listed were calculated, and another, such as one within a ligand or the loss of H2 or HX, may need less.", "breaks": [{"parts": [{"species": "MoCl", "name": "molybdenum monochloride", "spins": {"MoCl": "sextet", "MoCl⁺": "quintet", "MoCl⁻": "septet"}, "in_ωB97M-V_eV": {"adiabatic ionisation energy": 7.99, "adiabatic electron affinity": 1.12}}, {"species": "F", "name": "fluorine atom", "spins": {"F": "doublet", "F⁺": "triplet", "F⁻": "singlet"}, "in_ωB97M-V_eV": {"adiabatic ionisation energy": 17.43, "adiabatic electron affinity": 3.34}}], "thresholds": [{"bond dissociation energy at 0 K": "MoFCl → MoCl + F", "eV": {"ωB97M-V": 5.1, "PBE0-D3(BJ)": 4.96, "r²SCAN-D4": 5.12, "B2GP-PLYP-D3(BJ)": 5.1, "CCSD(T)": 5.1}, "agreement": "They agree on its sign, and span 0.16 eV (3% of ωB97M-V's).", "of_which_eV": {"zero-point": -0.05, "spin–orbit": 0.0}}, {"dissociative ionisation": "e⁻ + MoFCl → MoCl⁺ + F + 2 e⁻", "eV": {"ωB97M-V": 13.1, "PBE0-D3(BJ)": 13.1, "r²SCAN-D4": 13.43, "B2GP-PLYP-D3(BJ)": 13.13, "CCSD(T)": 13.24}, "agreement": "They agree on its sign, and span 0.33 eV (3% of ωB97M-V's).", "of_which_eV": {"zero-point": -0.04, "spin–orbit": -0.05}, "dissociation_energy_of_MoFCl⁺_into_these_in_ωB97M-V_eV": 4.35}, {"dissociative ionisation": "e⁻ + MoFCl → MoCl + F⁺ + 2 e⁻", "eV": {"ωB97M-V": 22.53, "PBE0-D3(BJ)": 22.39, "r²SCAN-D4": 22.65, "B2GP-PLYP-D3(BJ)": 22.47, "CCSD(T)": 22.42}, "agreement": "They agree on its sign, and span 0.26 eV (1% of ωB97M-V's).", "of_which_eV": {"zero-point": -0.05, "spin–orbit": 0.0}, "dissociation_energy_of_MoFCl⁺_into_these_in_ωB97M-V_eV": 13.79}, {"dissociative attachment": "e⁻ + MoFCl → MoCl⁻ + F", "eV": {"ωB97M-V": 3.98, "PBE0-D3(BJ)": 3.82, "r²SCAN-D4": 3.95, "B2GP-PLYP-D3(BJ)": 4.02, "CCSD(T)": 3.87}, "agreement": "They agree on its sign, and span 0.20 eV (5% of ωB97M-V's).", "of_which_eV": {"zero-point": -0.06, "spin–orbit": 0.0}, "dissociation_energy_of_MoFCl⁻_into_these_in_ωB97M-V_eV": 5.82}, {"dissociative attachment": "e⁻ + MoFCl → MoCl + F⁻", "eV": {"ωB97M-V": 1.77, "PBE0-D3(BJ)": 1.74, "r²SCAN-D4": 1.84, "B2GP-PLYP-D3(BJ)": 1.75, "CCSD(T)": 1.76}, "agreement": "They agree on its sign, and span 0.10 eV (6% of ωB97M-V's).", "of_which_eV": {"zero-point": -0.05, "spin–orbit": 0.0}, "dissociation_energy_of_MoFCl⁻_into_these_in_ωB97M-V_eV": 3.61}, {"ion pair": "e⁻ + MoFCl → MoCl⁺ + F⁻ + e⁻", "eV": {"ωB97M-V": 9.76, "PBE0-D3(BJ)": 9.88, "r²SCAN-D4": 10.15, "B2GP-PLYP-D3(BJ)": 9.78, "CCSD(T)": 9.9}, "agreement": "They agree on its sign, and span 0.39 eV (4% of ωB97M-V's).", "of_which_eV": {"zero-point": -0.04, "spin–orbit": -0.05}}]}, {"parts": [{"species": "MoF", "name": "molybdenum monofluoride", "spins": {"MoF": "sextet", "MoF⁺": "quintet", "MoF⁻": "quintet"}, "in_ωB97M-V_eV": {"adiabatic ionisation energy": 7.86, "adiabatic electron affinity": 0.88}}, {"species": "Cl", "name": "chlorine atom", "spins": {"Cl": "doublet", "Cl⁺": "triplet", "Cl⁻": "singlet"}, "in_ωB97M-V_eV": {"adiabatic ionisation energy": 12.99, "adiabatic electron affinity": 3.59}}], "thresholds": [{"bond dissociation energy at 0 K": "MoFCl → MoF + Cl", "eV": {"ωB97M-V": 4.09, "PBE0-D3(BJ)": 4.04, "r²SCAN-D4": 4.07, "B2GP-PLYP-D3(BJ)": 4.1, "CCSD(T)": 4.05}, "agreement": "They agree on its sign, and span 0.06 eV (1% of ωB97M-V's).", "of_which_eV": {"zero-point": -0.03, "spin–orbit": -0.04}}, {"dissociative ionisation": "e⁻ + MoFCl → MoF⁺ + Cl + 2 e⁻", "eV": {"ωB97M-V": 11.96, "PBE0-D3(BJ)": 12.08, "r²SCAN-D4": 12.33, "B2GP-PLYP-D3(BJ)": 12.01, "CCSD(T)": 12.06}, "agreement": "They agree on its sign, and span 0.37 eV (3% of ωB97M-V's).", "of_which_eV": {"zero-point": -0.03, "spin–orbit": -0.05}, "dissociation_energy_of_MoFCl⁺_into_these_in_ωB97M-V_eV": 3.21}, {"dissociative ionisation": "e⁻ + MoFCl → MoF + Cl⁺ + 2 e⁻", "eV": {"ωB97M-V": 17.08, "PBE0-D3(BJ)": 17.01, "r²SCAN-D4": 17.1, "B2GP-PLYP-D3(BJ)": 16.99, "CCSD(T)": 16.95}, "agreement": "They agree on its sign, and span 0.15 eV (1% of ωB97M-V's).", "of_which_eV": {"zero-point": -0.03, "spin–orbit": -0.01}, "dissociation_energy_of_MoFCl⁺_into_these_in_ωB97M-V_eV": 8.33}, {"dissociative attachment": "e⁻ + MoFCl → MoF⁻ + Cl", "eV": {"ωB97M-V": 3.22, "PBE0-D3(BJ)": 3.39, "r²SCAN-D4": 3.46, "B2GP-PLYP-D3(BJ)": 3.31, "CCSD(T)": 3.11}, "agreement": "They agree on its sign, and span 0.35 eV (11% of ωB97M-V's).", "of_which_eV": {"zero-point": -0.04, "spin–orbit": -0.04}, "dissociation_energy_of_MoFCl⁻_into_these_in_ωB97M-V_eV": 5.06}, {"dissociative attachment": "e⁻ + MoFCl → MoF + Cl⁻", "eV": {"ωB97M-V": 0.51, "PBE0-D3(BJ)": 0.52, "r²SCAN-D4": 0.5, "B2GP-PLYP-D3(BJ)": 0.6, "CCSD(T)": 0.53}, "agreement": "They agree on its sign, and span 0.10 eV (20% of ωB97M-V's).", "of_which_eV": {"zero-point": -0.03, "spin–orbit": 0.0}, "dissociation_energy_of_MoFCl⁻_into_these_in_ωB97M-V_eV": 2.35}, {"ion pair": "e⁻ + MoFCl → MoF⁺ + Cl⁻ + e⁻", "eV": {"ωB97M-V": 8.37, "PBE0-D3(BJ)": 8.56, "r²SCAN-D4": 8.76, "B2GP-PLYP-D3(BJ)": 8.5, "CCSD(T)": 8.54}, "agreement": "They agree on its sign, and span 0.39 eV (5% of ωB97M-V's).", "of_which_eV": {"zero-point": -0.03, "spin–orbit": -0.01}}]}], "notes": ["In ωB97M-V the lowest dissociative ionisation here is e⁻ + MoFCl → MoF⁺ + Cl + 2 e⁻, at 11.96 eV. It's the lowest in the other methods too.", "In ωB97M-V the lowest dissociative attachment here is e⁻ + MoFCl → MoF + Cl⁻, at 0.51 eV. It's the lowest in the other methods too."]}, "structures": [{"species": "MoFCl", "spin": "quintet", "⟨S²⟩_in_ωB97M-V": 6.01, "spins_relaxed": ["singlet", "triplet", "quintet"], "starts_relaxed": {"by the learned potential": 30, "by DFT": 15}, "in_ωB97X-D3(BJ)": {"parts": [{"part": "Mo", "count": 1, "Hirshfeld_charge_e": 0.56, "Hirshfeld_spin": 3.77}, {"part": "F", "count": 1, "distances_Å": {"Mo–F": 1.877}, "Hirshfeld_charge_e": -0.3, "Hirshfeld_spin": 0.1}, {"part": "Cl", "count": 1, "distances_Å": {"Mo–Cl": 2.269}, "Hirshfeld_charge_e": -0.26, "Hirshfeld_spin": 0.13}], "angles_degrees": {"Cl–Mo–F": [132]}, "zero_point_energy_eV": 0.072, "harmonic_wavenumbers_cm⁻¹": "106 404 655", "atoms_Å": "Mo 0.000 0.000 0.000; F -0.648 -1.761 0.050; Cl 1.791 0.991 0.980"}}, {"species": "MoFCl⁺", "spin": "quartet", "⟨S²⟩_in_ωB97M-V": 3.76, "spins_relaxed": ["doublet", "quartet", "sextet"], "electronic_energies_of_other_low_spins_over_this_one_eV": {"doublet": {"ωB97M-V": 0.43, "PBE0-D3(BJ)": 0.54, "r²SCAN-D4": 0.53, "B2GP-PLYP-D3(BJ)": 0.51, "note": "This is a mixture of spins (⟨S²⟩ is 1.39 in ωB97M-V), so the pure doublet's gap may differ much."}}, "starts_relaxed": {"by the learned potential": 60, "by DFT": 18}, "in_ωB97X-D3(BJ)": {"parts": [{"part": "Mo", "count": 1, "Hirshfeld_charge_e": 1.08, "Hirshfeld_spin": 2.89}, {"part": "F", "count": 1, "distances_Å": {"Mo–F": 1.79}, "Hirshfeld_charge_e": -0.13, "Hirshfeld_spin": 0.06}, {"part": "Cl", "count": 1, "distances_Å": {"Mo–Cl": 2.152}, "Hirshfeld_charge_e": 0.06, "Hirshfeld_spin": 0.05}], "angles_degrees": {"Cl–Mo–F": [134]}, "zero_point_energy_eV": 0.087, "harmonic_wavenumbers_cm⁻¹": "126 496 776", "atoms_Å": "Mo 0.000 0.000 0.000; F -0.713 -1.641 -0.018; Cl 1.688 0.889 0.996"}}, {"species": "MoFCl⁻", "spin": "sextet", "⟨S²⟩_in_ωB97M-V": 8.76, "spins_relaxed": ["doublet", "quartet", "sextet"], "electronic_energies_of_other_low_spins_over_this_one_eV": {"quartet": {"ωB97M-V": 0.46, "PBE0-D3(BJ)": 0.87, "r²SCAN-D4": 0.87, "B2GP-PLYP-D3(BJ)": 0.64}}, "starts_relaxed": {"by the learned potential": 60, "by DFT": 18}, "in_ωB97X-D3(BJ)": {"parts": [{"part": "Mo", "count": 1, "Hirshfeld_charge_e": 0.0, "Hirshfeld_spin": 4.73}, {"part": "F", "count": 1, "distances_Å": {"Mo–F": 2.032}, "Hirshfeld_charge_e": -0.47, "Hirshfeld_spin": 0.11}, {"part": "Cl", "count": 1, "distances_Å": {"Mo–Cl": 2.457}, "Hirshfeld_charge_e": -0.53, "Hirshfeld_spin": 0.15}], "angles_degrees": {"Cl–Mo–F": [180]}, "zero_point_energy_eV": 0.057, "harmonic_wavenumbers_cm⁻¹": "79 81 284 474", "atoms_Å": "Mo 0.000 0.000 0.000; F -1.401 -1.331 -0.628; Cl 1.701 1.604 0.757"}}], "notes_on_the_results": {"doubts": ["The quintet of MoCl⁻ lies too close to its septet to be sure of its spin.", "The methods disagree on the spin of MoF⁻: the septet is lower in r²SCAN-D4, by up to 0.07 eV. The relaxed MoF⁻ is taken as the quintet in every method.", "In r²SCAN-D4, MoFCl⁺ at the neutral's structure slid away from the electronic state that it started in."]}, "run_times": ["search over shapes, conformers and spins, with the learned potential OrbMol-v2 (3 atoms): 10 s on 4 vCPUs (Intel Xeon).", "ωB97X-D3(BJ) relaxations of a neutral species, with its vibrations, and its single points in four functionals and with spin–orbit coupling, and its ions at that structure, its Hartree–Fock orbitals and its dipole in small fields, in PySCF, 5 runs (1 to 3 atoms): 14 to 452 s each on 4 vCPUs (AMD EPYC).", "CCSD(T) in a quadruple-zeta basis, in PySCF, 12 runs (2 to 3 atoms): 30 to 486 s each on 8 vCPUs (AMD EPYC, Intel Xeon).", "search over the ions' shapes, conformers and spins, with the learned potential OrbMol-v2 (3 atoms): 34 s on 4 vCPUs (AMD EPYC).", "ωB97X-D3(BJ) relaxations of a cation, with its vibrations, and its single points in four functionals and with spin–orbit coupling, in PySCF, 5 runs (1 to 3 atoms): 10 to 489 s each on 4 vCPUs (AMD EPYC, Intel Xeon).", "ωB97X-D3(BJ) relaxations of an anion, with its vibrations, and its single points in four functionals and with spin–orbit coupling, in PySCF, 5 runs (1 to 3 atoms): 13 to 468 s each on 4 vCPUs (AMD EPYC, Intel Xeon).", "CCSD(T) in a quadruple-zeta basis, in PySCF, 6 runs (1 atoms): 6 to 10 s each on 4 vCPUs (AMD EPYC)."]}